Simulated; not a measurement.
{"formula": "SrCa3F8", "space_group": "Pm-3m", "property": "elastic stiffness", "method": {"name": "r²SCAN, from the stresses under strains of about 1% with the atoms relaxed, at 0 K", "program": "dft", "known_error": "In our tests of r²SCAN on semiconductors and insulators without moments, the bulk modulus was typically 6% from the measured one (167 crystals), and the shear modulus 4%, mostly too high (57)."}, "notes": ["The constants are the independent ones, in Voigt's notation.", "The first three moduli are a polycrystal's, as Hill's means of Reuss's and Voigt's bounds, and they give the sound speeds and the Debye temperature. The hydrostatic bulk modulus is a single crystal's, in the limit of zero pressure. The minimum conductivity is Cahill's estimate of what vibrations alone would carry in the same solid fully disordered, at high temperature, and isn't the crystal's.", "An elastically stable crystal can still have unstable vibrations.", "The remaining notes are on the crystal's structure and ground state.", "The gap of a halide in r²SCAN is typically 25 to 35% too narrow, by our tests."], "values": {"bulk_modulus_GPa": 85.1, "shear_modulus_GPa": 40.8, "young_modulus_GPa": 106, "poisson_ratio": 0.29, "elastically_stable": true, "elastic_constants_GPa": {"C11": 158, "C12": 48.6, "C44": 33.5}, "density_g_per_cm3": 3.53, "hydrostatic_bulk_modulus_GPa": 85.1, "bulk_modulus_bounds_GPa": [85.1, 85.1], "shear_modulus_bounds_GPa": [39.6, 42.0], "universal_anisotropy_index": 0.3, "bulk_over_shear_modulus": 2.08, "young_moduli_along_x_y_z_GPa": [135, 135, 135], "linear_compressibilities_along_x_y_z_per_TPa": [3.92, 3.92, 3.92], "longitudinal_sound_speed_km_per_s": 6.29, "transverse_sound_speed_km_per_s": 3.4, "mean_sound_speed_km_per_s": 3.79, "debye_temperature_K": 468, "minimum_lattice_thermal_conductivity_W_per_m_K": 1.2}, "structure": {"cell": {"a": 5.531}, "sites": [["Sr", "1a", 0, 0, 0], ["Ca", "3c", 0, 0.5, 0.5], ["F", "8g", 0.2561, 0.2561, 0.2561]], "relaxed_in": "r²SCAN", "starting_structure": "a calculated one from the Alexandria database"}, "ground_state": {"method": "r²SCAN", "program": "dft", "energy_above_hull_meV_per_atom": 13, "magnetic_order": "none"}, "run_times": {"this_property": ["r²SCAN relaxation in a fixed cell for the elastic constants, 2 runs (12 atoms, 108 k-points, 3 steps): 16 to 17 s each on 4 vCPUs (AMD EPYC)."]}}